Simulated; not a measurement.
{"formula": "Ti3Co2", "space_group": "P4/mmm", "property": "electric field gradients and quadrupole couplings", "method": {"name": "r²SCAN", "program": "dft", "known_error": "In our tests on 74 crystals, none a known magnet or with a U, 83 quadrupole couplings lay typically 10% from the measured ones, but small ones can be far off, and in four salts with nearly degenerate d orbitals Fe's Mössbauer splittings were mostly 1.6 to 3 times too large."}, "notes": ["The gradients are for atoms at rest. Vzz is the tensor's principal value of largest size. A coupling is the size of eQVzz/h, for the isotope's tabulated quadrupole moment Q (Stone, IAEA, INDC(NDS)-0833, 2021). A site's number counts its element's sites in the structure's order.", "The gradients are those of the magnetic state, whose order, uneven filling of the orbitals or slight distortion can give a site a gradient or an asymmetry that the structure's symmetry forbids. Where it makes a site's atoms differ, the largest is given. An NQR line leaves out the hyperfine field of that order, which would split it.", "The remaining notes are on the crystal's structure and ground state.", "r²SCAN puts the magnetic metals Cr, Fe and Co too low in energy beside many of their compounds, so one that has been made can seem unstable, most of all where that element is among its competing phases.", "r²SCAN can give a metal moments that are too large, or that the real one lacks, and can choose the wrong order."], "caution": "Some of these results are doubtful; see the notes after them.", "values": {"sites": {"Ti1": {"Vzz_1e21_V_per_m2": 0.12, "asymmetry": 0.0, "isotope": "49Ti", "quadrupole_coupling_size_MHz": 0.696, "highest_NQR_line_MHz": 0.149}, "Ti2": {"Vzz_1e21_V_per_m2": 1.16, "asymmetry": 0.0, "isotope": "49Ti", "quadrupole_coupling_size_MHz": 6.93, "highest_NQR_line_MHz": 1.48}, "Ti3": {"Vzz_1e21_V_per_m2": 0.22, "asymmetry": 0.0, "isotope": "49Ti", "quadrupole_coupling_size_MHz": 1.3, "highest_NQR_line_MHz": 0.279}, "Ti4": {"Vzz_1e21_V_per_m2": 0.78, "asymmetry": 0.0, "isotope": "49Ti", "quadrupole_coupling_size_MHz": 4.66, "highest_NQR_line_MHz": 0.998}, "Co1": {"Vzz_1e21_V_per_m2": 0.03}, "Co2": {"Vzz_1e21_V_per_m2": -0.86, "asymmetry": 0.0, "Vzz_axis": "along c", "isotope": "59Co", "quadrupole_coupling_size_MHz": 8.68, "highest_NQR_line_MHz": 1.86}}}, "structure": {"cell": {"a": 2.985, "c": 15.78}, "sites": [["Ti", "1a", 0, 0, 0], ["Ti", "1d", 0.5, 0.5, 0.5], ["Ti", "2g", 0, 0, 0.1894], ["Ti", "2g", 0, 0, 0.3792], ["Co", "2h", 0.5, 0.5, 0.0947], ["Co", "2h", 0.5, 0.5, 0.2829]], "relaxed_in": "r²SCAN", "starting_structure": "a calculated one from the Alexandria database"}, "ground_state": {"method": "r²SCAN", "program": "dft", "energy_above_hull_meV_per_atom": 16, "magnetic_order": "ferromagnetic", "kind_of_order_is_decided_in_this_method": false}, "notes_on_the_results": {"notes": ["At Co1, a coarser mesh of k-points changes the gradient by 67%.", "By Löwdin's projections, Co1's d orbitals hold 7.79 electrons, and dxy + dx²−y² − (dxz + dyz)/2 − dz² is 0.00, with z along the axis of Vzz; Co2's d orbitals hold 7.81 electrons, and dxy + dx²−y² − (dxz + dyz)/2 − dz² is 0.00, with z along the axis of Vzz. These counts move charge from anions to cations, so they compare only between sites with like neighbours, and to about 0.03 electron. A positive imbalance makes Vzz more positive, but uneven p orbitals, which aren't counted, often outweigh it.", "At Ti1, Ti2, Ti3 and Ti4, a coarser mesh of k-points may change the gradient by up to a quarter, or by 0.04 × 10²¹ V/m² where it is small.", "At Co1 the asymmetry comes out as 0.00, with Vzz along c, and 59Co's coupling and highest NQR line as 0.286 and 0.061 MHz. Only Vzz is given as a value, and it shows only that the gradient is near zero, since in a metal so small a one may be mostly the k-mesh's noise.", "The remaining notes are on the crystal's structure and ground state.", "The magnetic order is undecided, since the lowest states are too close to rank with confidence."]}, "run_times": {"this_property": ["r²SCAN single point with electric field gradients, 2 runs (10 atoms, spin-polarised): 54 s (1,350 k-points) and 82 s (2,888 k-points) on 16 vCPUs (AMD EPYC).", "r²SCAN single point (10 atoms, 676 k-points, spin-polarised): 46 s on 16 vCPUs (AMD EPYC).", "Together these used 49 vCPU-minutes."]}}